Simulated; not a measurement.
{"formula": "La3Co3Al", "space_group": "Cmcm", "property": "electric field gradients and quadrupole couplings", "method": {"name": "r²SCAN", "program": "dft", "known_error": "In our tests on 74 crystals, none a known magnet or with a U, 83 quadrupole couplings lay typically 10% from the measured ones, but small ones can be far off, and in four salts with nearly degenerate d orbitals Fe's Mössbauer splittings were mostly 1.6 to 3 times too large."}, "notes": ["The gradients are for atoms at rest. Vzz is the tensor's principal value of largest size. A coupling is the size of eQVzz/h, for the isotope's tabulated quadrupole moment Q (Stone, IAEA, INDC(NDS)-0833, 2021). A site's number counts its element's sites in the structure's order.", "The gradients are those of the magnetic state, whose order, uneven filling of the orbitals or slight distortion can give a site a gradient or an asymmetry that the structure's symmetry forbids. Where it makes a site's atoms differ, the largest is given. An NQR line leaves out the hyperfine field of that order, which would split it.", "The remaining notes are on the crystal's structure and ground state.", "r²SCAN puts the magnetic metals Cr, Fe and Co too low in energy beside many of their compounds, so one that has been made can seem unstable, most of all where that element is among its competing phases.", "r²SCAN can give a metal moments that are too large, or that the real one lacks, and can choose the wrong order."], "caution": "Some of these results are doubtful; see the notes after them.", "structure": {"cell": {"a": 4.345, "b": 10.985, "c": 12.946}, "sites": [["La", "4c", 0, -0.0245, 0.25], ["La", "8f", 0, 0.2655, 0.1075], ["Co", "4c", 0, 0.643, 0.25], ["Co", "8f", 0, 0.4384, 0.5832], ["Al", "4a", 0, 0, 0]], "relaxed_in": "r²SCAN", "starting_structure": "a calculated one from the Alexandria database"}, "values": {"sites": {"La1": {"Vzz_1e21_V_per_m2": 8.67, "asymmetry": 0.15, "isotope": "139La", "quadrupole_coupling_size_MHz": 43.2, "highest_NQR_line_MHz": 9.23}, "La2": {"Vzz_1e21_V_per_m2": 15.8, "asymmetry": 0.69, "isotope": "139La", "quadrupole_coupling_size_MHz": 78.7, "highest_NQR_line_MHz": 16.0}, "Co1": {"Vzz_1e21_V_per_m2": -0.52, "asymmetry": 0.17, "isotope": "59Co", "quadrupole_coupling_size_MHz": 5.29, "highest_NQR_line_MHz": 1.13}, "Co2": {"Vzz_1e21_V_per_m2": -2.65, "asymmetry": 0.98, "isotope": "59Co", "quadrupole_coupling_size_MHz": 27.0, "highest_NQR_line_MHz": 5.18}, "Al": {"Vzz_1e21_V_per_m2": -2.18, "asymmetry": 0.81, "Vzz_axis": "along a", "isotope": "27Al", "quadrupole_coupling_size_MHz": 7.72, "highest_NQR_line_MHz": 2.11}}}, "ground_state": {"method": "r²SCAN", "program": "dft", "energy_above_hull_meV_per_atom": 89, "magnetic_order": "antiferromagnetic"}, "notes_on_the_results": {"notes": ["By Löwdin's projections, Al's p orbital along the axis of Vzz holds 0.91 electrons, and the two across it 0.79 each on average. These counts move charge from anions to cations, so they compare only between sites with like neighbours, and to about 0.03 electron. In our tests an imbalance of under 0.2 electron followed the gradient poorly.", "At La1, La2, Co1 and Co2, a coarser mesh of k-points may change the gradient by up to a quarter, or by 0.04 × 10²¹ V/m² where it is small.", "Where the asymmetry is near 1, Vzz's sign and axis say little.", "The remaining notes are on the crystal's structure and ground state.", "The crystal's relaxation moved far from the starting structure."]}, "run_times": {"this_property": ["r²SCAN single point with electric field gradients, 2 runs (28 atoms, spin-polarised): 80 s (80 k-points) and 2.6 min (162 k-points) on 16 vCPUs (AMD EPYC).", "r²SCAN single point (28 atoms, 162 k-points, spin-polarised): 3.3 min on 16 vCPUs (AMD EPYC).", "Together these used 1.9 vCPU-hours."]}}